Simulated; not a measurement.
{"formula": "CuMgPtO4", "space_group": "Imma", "property": "a calculation that gave no result", "of": {"calculation": "magnetocrystalline anisotropy", "settings": {"functional": "r2SCAN", "self-consistent": false}}, "method": {"name": "magnetocrystalline anisotropy, for the crystal as relaxed in r²SCAN+U (U = 3 eV on Cu)", "program": "dft"}, "notes": ["The remaining notes are on the crystal's structure and ground state.", "In our tests on ten oxides and oxychlorides of divalent Cu, the gap in r²SCAN with a U missed measured ones by 0.4 eV on average, and was from 1.0 too narrow to 0.4 too wide.", "r²SCAN+U can choose the wrong magnetic order, or give one to a crystal that really has none.", "Where Cu is beyond divalent, the gap and the moments can be false: r²SCAN with a U gave both to LaCuO₃, whose films are paramagnetic metals (Wang et al., arXiv:2504.07369, 2025)."], "caution": "The crystal's structure or ground state is in some doubt; see the notes after the results.", "structure": {"cell": {"a": 5.953, "b": 5.971, "c": 8.725}, "sites": [["Cu", "4e", 0, 0.25, 0.6483], ["Mg", "4c", 0.25, 0.25, 0.25], ["Pt", "4a", 0, 0, 0], ["O", "8h", 0, 0.0129, 0.2308], ["O", "8i", 0.2302, 0.25, 0.0111]], "relaxed_in": "r²SCAN+U (U = 3 eV on Cu)", "starting_structure": "a calculated one, made by putting other elements into a structure from the Materials Project or the Crystallography Open Database and relaxing it with the learned potential PET-OMat"}, "ground_state": {"method": "r²SCAN+U", "program": "dft", "energy_above_hull_meV_per_atom": 58, "magnetic_order": "antiferromagnetic"}, "notes_on_the_results": {"notes": ["The anisotropy is not settled, since second variation couldn't be solved, and self-consistent runs alone aren't made for an order of so low a symmetry. The finest k-mesh has 147 points, with a smearing of 0.1 eV.", "The remaining notes are on the crystal's structure and ground state.", "Started from a learned potential's guess instead, DFT relaxes the crystal into another form, with space group Imma and 10.78 Å³ per atom, which is 13 meV per atom lower, and which the energy above the hull doesn't count."]}, "run_times": {"this_calculation": ["r²SCAN single point with force-theorem magnetic anisotropy, stopped by an error (28 atoms, 64 k-points, spin-polarised): 2.8 min on 16 vCPUs (AMD EPYC).", "r²SCAN single point, 2 runs (28 atoms, spin-polarised): 59 s (147 k-points) and 70 s (64 k-points) on 16 vCPUs (AMD EPYC).", "pymatgen, Ewald sums of magnetic dipoles: 1 s on 4 vCPUs (AMD EPYC).", "Together these used 80 vCPU-minutes."]}}